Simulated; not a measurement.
{"formula": "SrLaAuS3", "space_group": "P2_1/m", "property": "orbital make-up of the electronic states", "method": {"name": "r²SCAN+rVV10, with Löwdin's projections of the states", "program": "our DFT code", "known_error": "In our tests on 61 crystals, our DFT code and VASP agreed within 0.05 eV on a centre and 1 point on a share nine times in ten, but another choice of orbitals often changes a share by 10 to 60% of itself, and typically moves a centre by 0.1 eV, or by 0.3 for an early metal's d and 0.7 for a metal's p."}, "notes": ["Our DFT code projects the states on free atoms' orbitals, made orthogonal by Löwdin's method, and our own script averages over energy, so counts and shares are approximate.", "A shell's centre is the mean energy of the middle 80% of its filled states, over all its element's atoms, and its marks are the means around their 10% and 90% points. Its count includes its share of the bonds, so a formally empty shell has one too.", "Energies are from the valence-band top, and states are counted down to −12 eV, or −17 for La 5d and S 3p. A shell may have gaps between its marks, so its centre is a mean and needn't be a level. Weight in a distant band can pull a mark far out, and the centre too.", "The shares of the highest filled and the lowest empty state are means over any states that are degenerate with them. Those within 0.3 eV can differ, since a flatter band nearby can outweigh that state.", "The empty d shell of Sr is projected on for the shares, and not for the counts.", "The d shells of Sr and La are wide enough to take in part of the neighbours' states, so their weight in the filled states can be too high.", "The f shell of La is empty in the free atom, so its count is mixed in from other states, and its weight in the filled states depends much on the projection.", "These states are calculated without spin–orbit coupling, which would split Au 5d."], "caution": "Some of these results are doubtful; see the notes after them.", "structure": {"cell": {"a": 7.694, "b": 4.092, "c": 9.774, "beta": 103.49}, "sites": [["Sr", "2e", 0.278, 0.25, 0.3054], ["La", "2e", 0.7134, 0.25, 0.1519], ["Au", "2e", 0.1191, 0.25, 0.5868], ["S", "2e", 0.0182, 0.25, 0.814], ["S", "2e", 0.5584, 0.25, 0.8557], ["S", "2e", 0.702, 0.25, 0.4529]], "relaxed_in": "r²SCAN+rVV10", "starting_structure": "a calculated one from the Open Quantum Materials Database"}, "values": {"filled_shells": {"La 5d": {"electrons_per_atom": 1.8, "centre_eV": null, "lower_mark_eV": null, "upper_mark_eV": -1.7}, "La 4f": {"electrons_per_atom": 0.2, "centre_eV": -2.03, "lower_mark_eV": -4.5, "upper_mark_eV": -1.1}, "Au 5d": {"electrons_per_atom": 9.6, "centre_eV": -3.91, "lower_mark_eV": -5.2, "upper_mark_eV": -1.6}, "S 3p": {"electrons_per_atom": 4.9, "centre_eV": -2.71, "lower_mark_eV": -4.9, "upper_mark_eV": -1.3}}, "shares_within_0.3_eV_of_the_valence_band_top_percent": {"S 3p": 58, "Au 5d": 34, "Sr 4d": 3, "La 5d": 2, "La 4f": 1, "the rest": 3}, "shares_within_0.3_eV_of_the_conduction_band_bottom_percent": {"S 3p": 28, "Sr 4d": 15, "La 5d": 11, "Au 5d": 2, "La 4f": 1, "the rest": 44}, "shares_of_the_highest_filled_state_percent": {"S 3p": 62, "Au 5d": 33, "Sr 4d": 2, "La 4f": 1, "the rest": 1}, "shares_of_the_lowest_empty_state_percent": {"S 3p": 25, "Sr 4d": 15, "La 5d": 7, "Au 5d": 2, "La 4f": 1, "the rest": 51}}, "ground_state": {"method": "r²SCAN+rVV10", "program": "our DFT code", "energy_above_hull_meV_per_atom": 120, "magnetic_order": "none"}, "notes_on_the_results": {"notes": ["Part of La 5d lies far down, among the s bands, which pull its lower mark down to −12.1 eV, and can pull its centre too, which comes out at −3.96 eV, so neither is given as a value.", "The rest of the states lies in shells that aren't named, such as most elements' outer s, or in no orbital, as between the atoms. At the conduction-band bottom it is so large that the named shells are a poor description. Most metals' empty p shells aren't projected on, so their neighbours' counts and shares take in part of that weight.", "The remaining notes are on the crystal's structure and ground state.", "The crystal's relaxation moved far from the starting structure.", "At its size, the gap in r²SCAN+rVV10 is typically 20 to 40% too narrow, by our tests, and can be under half the real one."]}, "run_times": {"this_property": ["Our DFT code, r²SCAN+rVV10 single point with density of states, 2 runs (12 atoms, 84 k-points, 672-point k-mesh for the density of states): 20 to 45 s each on 16 vCPUs.", "Of these, the runs added for the analysis of the shells (methods run: r²SCAN+rVV10) used 5.3 vCPU-minutes.", "Of these, the runs added for the analysis of the band edges (methods run: r²SCAN+rVV10) used 12 vCPU-minutes.", "A calculation may also rest on runs that weren't added for it."]}}